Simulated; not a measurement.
{"material": "amorphous SiO₂/largely crystalline HfO₂ with an oxide layer of 75% Sr and 25% Ta", "family": "dipole layers between amorphous silica and largely crystalline hafnia", "design": {"dopant": "Sr", "codopant": "Ta", "share": 25}, "added_cations_1e14_per_cm2": {"Sr": 5.44, "Ta": 1.81}, "method": "Learned potentials made this structure. NEP89 quenched the two films, and PET-MAD relaxed them, and then, with every mass set to 25 u, melted the middle of the stack at 5000 K, held it at 3200 K for 4.5 ps, cooled it to 1400 K in 9 ps and then to 100 K, and relaxed it. r²SCAN at 500 eV (PAW, Γ point, dipole correction) then relaxed it for up to 12 steps, towards 0.12 eV/Å. Atoms tagged 0 stayed where the potentials put them, and those tagged 2 moved as one body. The undoped stacks' and crystalline oxides' values were calculated beforehand in the DFT code, with the same PAW files. A threshold shift is the vacuum step of a blank, which is the same stack with a layer of HfO₂, less this stack's.", "check_against_measurements": "This method missed its check: for six elements, differences between mean shifts were 0.32 V off, where 0.25 was allowed and predicting no change gives 0.44. That supports a large change's direction, and not its size. The other quantities are unchecked. Measured with Sr alone, in other stacks: the most negative of five caps of unknown dose (Kirsch et al., Applied Physics Letters, 2008), whose shifts were 0.25 to 0.6 V in size (Sivasubramani et al., VLSI Symposium 2007).", "limits": "There is no silicon channel, gate metal or fixed charge, and the layer was put at the interface by hand. The potentials have no explicit long-range electrostatics. PET-MAD's energies favour large dipoles more than r²SCAN's do, so it probably exaggerates differences between layers. The slab's free faces can set its gap. The melt's height is fixed by an assumed volume for each oxide, which the added thickness mostly repeats.", "note": "This is one small glass. Its step scatters from glass to glass by 0.6 to 1.2 V, depending on the layer, so only the mean of many is a prediction. A state's shares are as the DFT code divides it among the atoms, and another division would give other shares.", "zero_of_the_shifts": "The blank only adds HfO₂ to HfO₂, which should shift nothing, yet its vacuum step lies 0.26 ± 0.05 V from that of the stack with no layer, for an unknown cause. So the zero of these shifts is unsure by about that much, and those from the blank were mostly more negative than the measured ones.", "threshold_shift_of_all_cells_V": {"mean": -0.908, "standard_error": 0.078, "cells": 128, "mean_from_the_stack_with_no_layer": -0.643}, "r2SCAN": {"vacuum_step_hafnia_less_silica_eV": -0.624, "slab_gap_eV": 4.077, "highest_filled_state_shares": {"O": 0.94, "Si": 0.05, "Hf": 0.0, "Sr": 0.01, "Ta": 0.0}, "lowest_empty_state_shares": {"O": 0.5, "Si": 0.03, "Hf": 0.43, "Sr": 0.03, "Ta": 0.01}, "threshold_shift_V": -0.672, "largest_force_left_eV_per_angstrom": 0.396, "dopants": {"Sr": {"effective_coordination_number": 5.86, "oxygen_bond_angstrom": 2.531, "share_of_its_oxygens_on_Si": 0.4, "share_of_its_oxygens_on_Hf": 0.63}, "Ta": {"effective_coordination_number": 4.79, "oxygen_bond_angstrom": 1.905, "share_of_its_oxygens_on_Si": 0.11, "share_of_its_oxygens_on_Hf": 0.67}}, "Si_O_Si_bridges": 44, "oxygens_on_one_Si": 8, "O_O_bonds": 0}, "structure_from_the_learned_potentials": {"cell_angstrom": [10.5, 10.5, 29.0], "elements": "O O Si O O O O Si O O O Si O O O Si O Si Si O O O O O O O Si O Si Si O O O Si O O Si O Si O Si O O O O Si O O Si O Si O O O O Si O O Si O O Si Si O O Si Si O Si Si O O O O Hf O O O O O O O O O Hf Hf O Hf Hf O O Hf O Hf O O O Hf O Hf Hf O O O O O O Hf Hf O O O Hf Hf O O Hf O Hf O O Hf O O O Hf O O O O Hf Hf O Hf O O O Hf O O O O Hf Hf O Sr Ta O O O Sr Sr O O O Sr O Sr Ta O O O Sr", "tags": "1000100110000110010010110010011010101111100110011111001110000100111100112212111222122212111221121121212122212211121212112222122111122211211121211111111111111111111", "positions_angstrom": [[6.455, 9.522, 9.662], [10.329, 9.98, 5.429], [3.38, 1.358, 6.132], [6.757, 5.049, 8.326], [0.869, 9.375, 9.955], [6.169, 8.656, 5.629], [4.841, 9.188, 7.811], [3.602, 0.546, 12.257], [7.619, 1.937, 12.121], [3.032, 5.545, 5.204], [8.821, 7.913, 5.505], [7.364, 7.682, 6.172], [7.902, 3.769, 6.357], [7.631, 7.538, 10.531], [4.637, 0.865, 9.8], [0.332, 0.782, 6.248], [10.494, 8.426, 7.537], [4.777, 2.038, 8.664], [10.331, 9.633, 8.627], [9.469, 2.91, 8.353], [7.567, 4.48, 13.08], [4.723, 3.605, 8.953], [3.865, 5.97, 12.648], [6.06, 1.206, 7.968], [10.488, 4.592, 6.649], [1.016, 7.548, 5.238], [10.175, 3.548, 9.698], [3.54, 8.05, 5.866], [9.413, 3.357, 6.793], [3.461, 5.953, 11.132], [6.982, 7.11, 13.072], [0.295, 0.471, 7.851], [0.736, 2.658, 10.588], [10.304, 8.426, 5.907], [1.332, 8.854, 12.576], [1.853, 0.997, 5.812], [1.992, 8.78, 11.095], [4.74, 5.93, 10.057], [6.729, 0.649, 12.839], [10.367, 2.735, 16.338], [1.979, 3.225, 11.553], [9.912, 2.078, 5.925], [6.963, 6.157, 5.869], [6.456, 4.0, 10.793], [0.607, 4.76, 9.092], [3.625, 4.202, 5.97], [1.872, 6.428, 7.369], [3.235, 9.824, 11.221], [7.62, 8.508, 9.247], [2.463, 7.249, 10.736], [5.715, 4.74, 9.56], [2.978, 1.966, 11.729], [3.558, 1.579, 7.739], [3.666, 2.724, 5.281], [9.043, 3.895, 10.844], [5.462, 10.356, 8.78], [5.194, 0.826, 12.39], [4.324, 0.111, 5.665], [2.386, 6.914, 5.886], [5.187, 4.408, 6.338], [7.48, 7.823, 7.772], [7.813, 8.117, 12.1], [4.714, 9.126, 6.21], [2.556, 3.998, 7.194], [9.369, 8.161, 12.335], [7.574, 5.897, 14.053], [7.693, 3.563, 11.746], [2.646, 4.526, 10.832], [6.7, 4.818, 6.715], [1.29, 4.928, 7.605], [7.384, 9.752, 12.218], [8.877, 9.578, 9.276], [6.438, 5.783, 23.732], [1.188, 8.537, 21.971], [2.965, 3.516, 17.868], [1.18, 5.809, 21.78], [5.873, 2.996, 16.03], [2.647, 2.601, 15.804], [7.598, 7.138, 18.339], [4.692, 8.539, 21.959], [4.691, 0.564, 21.774], [6.438, 0.533, 23.727], [4.804, 7.452, 18.368], [2.936, 5.784, 23.726], [9.941, 9.657, 22.269], [8.186, 1.82, 23.364], [2.926, 4.588, 19.903], [8.187, 7.069, 23.361], [1.02, 0.618, 19.698], [1.446, 2.336, 18.623], [2.998, 10.15, 20.072], [4.688, 1.822, 23.358], [4.687, 3.288, 21.969], [8.339, 5.802, 19.624], [4.838, 4.632, 18.098], [9.938, 8.222, 23.796], [9.986, 7.046, 19.586], [8.227, 0.764, 19.54], [6.436, 8.224, 23.783], [4.538, 5.91, 19.654], [4.688, 7.074, 23.353], [6.456, 9.685, 20.151], [6.436, 2.974, 23.793], [6.529, 1.793, 19.832], [1.184, 3.285, 21.968], [9.935, 5.78, 23.732], [8.194, 8.534, 21.971], [2.985, 8.814, 18.268], [9.933, 4.404, 22.261], [9.935, 2.972, 23.789], [7.857, 9.934, 17.813], [10.013, 4.558, 20.075], [6.422, 8.715, 18.445], [2.934, 4.405, 22.261], [9.862, 9.914, 20.097], [2.941, 8.224, 23.782], [4.874, 0.798, 19.664], [9.941, 0.532, 23.74], [9.996, 3.196, 18.38], [6.424, 5.188, 20.153], [2.935, 2.973, 23.788], [2.941, 9.656, 22.257], [8.194, 0.558, 21.783], [4.689, 5.809, 21.776], [1.551, 7.261, 17.668], [1.186, 1.82, 23.36], [2.942, 0.532, 23.725], [2.814, 7.245, 19.852], [3.284, 5.137, 16.238], [0.072, 9.61, 15.443], [6.501, 4.478, 16.982], [6.438, 4.405, 22.263], [8.184, 3.281, 21.969], [1.185, 7.071, 23.36], [9.888, 1.913, 19.978], [1.102, 4.801, 17.859], [8.185, 5.808, 21.779], [1.183, 6.068, 19.595], [8.305, 4.518, 18.002], [4.057, 2.0, 18.351], [1.183, 0.562, 21.779], [0.167, 1.495, 13.944], [6.444, 9.657, 22.258], [1.8, 9.3, 14.708], [3.064, 0.231, 13.759], [9.954, 10.493, 12.114], [1.003, 2.869, 14.87], [6.48, 5.582, 15.252], [1.754, 7.266, 14.837], [6.859, 0.65, 14.413], [0.332, 6.372, 13.055], [9.855, 8.522, 17.667], [8.56, 1.887, 17.92], [3.062, 9.275, 16.254], [1.278, 9.887, 18.2], [4.612, 0.841, 15.896], [9.01, 6.215, 14.575], [8.838, 0.862, 15.79], [1.68, 5.98, 16.205], [1.531, 3.708, 13.029], [0.7, 4.816, 15.104], [4.841, 10.013, 18.057], [4.496, 4.367, 14.204]]}, "structure_after_r2SCAN": {"cell_angstrom": [10.5, 10.5, 29.0], "elements": "O O Si O O O O Si O O O Si O O O Si O Si Si O O O O O O O Si O Si Si O O O Si O O Si O Si O Si O O O O Si O O Si O Si O O O O Si O O Si O O Si Si O O Si Si O Si Si O O O O Hf O O O O O O O O O Hf Hf O Hf Hf O O Hf O Hf O O O Hf O Hf Hf O O O O O O Hf Hf O O O Hf Hf O O Hf O Hf O O Hf O O O Hf O O O O Hf Hf O Hf O O O Hf O O O O Hf Hf O Sr Ta O O O Sr Sr O O O Sr O Sr Ta O O O Sr", "tags": "1000100110000110010010110010011010101111100110011111001110000100111100112212111222122212111221121121212122212211121212112222122111122211211121211111111111111111111", "positions_angstrom": [[6.48, 9.492, 9.643], [10.329, 9.98, 5.429], [3.38, 1.358, 6.132], [6.757, 5.049, 8.326], [0.908, 9.371, 9.851], [6.169, 8.656, 5.629], [4.841, 9.188, 7.811], [3.687, 0.658, 11.925], [7.679, 1.743, 11.994], [3.032, 5.545, 5.204], [8.821, 7.913, 5.505], [7.364, 7.682, 6.172], [7.902, 3.769, 6.357], [7.662, 7.416, 10.445], [4.781, 0.895, 9.773], [0.332, 0.782, 6.248], [10.494, 8.426, 7.537], [4.815, 2.044, 8.617], [10.331, 9.633, 8.627], [9.469, 2.91, 8.353], [7.612, 4.243, 13.043], [4.723, 3.605, 8.953], [3.777, 6.013, 12.537], [6.074, 1.196, 7.872], [10.488, 4.592, 6.649], [1.016, 7.548, 5.238], [10.235, 3.522, 9.659], [3.54, 8.05, 5.866], [9.413, 3.357, 6.793], [3.551, 6.02, 10.982], [7.174, 6.884, 13.008], [0.295, 0.471, 7.851], [0.934, 2.656, 10.352], [10.304, 8.426, 5.907], [1.478, 8.85, 12.359], [1.853, 0.997, 5.812], [2.092, 8.822, 10.878], [4.933, 5.948, 10.073], [6.811, 0.437, 12.686], [10.724, 2.822, 16.099], [2.178, 3.298, 11.244], [9.912, 2.078, 5.925], [6.963, 6.157, 5.869], [6.551, 3.853, 10.729], [0.553, 4.822, 9.072], [3.625, 4.202, 5.97], [1.872, 6.428, 7.369], [3.286, 9.907, 10.949], [7.646, 8.474, 9.243], [2.622, 7.323, 10.49], [5.786, 4.682, 9.57], [3.302, 2.144, 11.35], [3.558, 1.579, 7.739], [3.666, 2.724, 5.281], [9.151, 3.754, 10.858], [5.534, 10.353, 8.738], [5.266, 0.65, 12.313], [4.324, 0.111, 5.665], [2.386, 6.914, 5.886], [5.187, 4.408, 6.338], [7.48, 7.823, 7.772], [7.942, 7.925, 12.013], [4.714, 9.126, 6.21], [2.556, 3.998, 7.194], [9.503, 8.005, 12.165], [7.89, 5.685, 13.947], [7.778, 3.376, 11.688], [2.73, 4.652, 10.526], [6.7, 4.818, 6.715], [1.29, 4.928, 7.605], [7.457, 9.536, 12.108], [8.884, 9.556, 9.277], [6.8, 6.12, 23.243], [1.55, 8.874, 21.483], [3.296, 3.773, 17.496], [1.542, 6.146, 21.291], [6.33, 2.905, 15.647], [2.984, 2.828, 15.428], [8.098, 7.687, 17.979], [5.054, 8.876, 21.471], [5.053, 0.901, 21.286], [6.8, 0.87, 23.239], [5.266, 7.716, 17.906], [3.298, 6.122, 23.237], [10.303, 9.994, 21.78], [8.548, 2.157, 22.876], [3.286, 4.902, 19.443], [8.549, 7.406, 22.873], [1.359, 0.931, 19.21], [1.786, 2.702, 18.312], [3.331, 10.419, 19.615], [5.05, 2.159, 22.87], [5.049, 3.625, 21.48], [8.759, 6.244, 19.162], [5.24, 4.691, 17.717], [10.3, 8.559, 23.308], [10.421, 7.429, 19.215], [8.454, 1.172, 19.095], [6.798, 8.561, 23.295], [4.965, 6.152, 19.13], [5.05, 7.411, 22.864], [6.796, 10.032, 19.633], [6.798, 3.311, 23.304], [6.744, 2.159, 19.402], [1.546, 3.622, 21.48], [10.297, 6.117, 23.243], [8.556, 8.871, 21.483], [3.342, 9.041, 17.829], [10.295, 4.741, 21.773], [10.297, 3.309, 23.301], [8.213, 10.455, 17.38], [10.382, 4.91, 19.654], [6.787, 9.097, 17.895], [3.296, 4.742, 21.773], [10.198, 10.266, 19.598], [3.303, 8.561, 23.294], [5.154, 1.045, 19.194], [10.303, 0.869, 23.252], [10.304, 3.614, 17.95], [6.846, 5.475, 19.61], [3.297, 3.31, 23.3], [3.303, 9.994, 21.769], [8.556, 0.895, 21.295], [5.051, 6.146, 21.288], [1.847, 7.544, 17.272], [1.548, 2.158, 22.872], [3.304, 0.87, 23.237], [3.238, 7.535, 19.365], [3.602, 5.477, 15.986], [0.233, 9.918, 14.905], [7.019, 4.144, 16.923], [6.8, 4.742, 21.774], [8.546, 3.618, 21.48], [1.547, 7.408, 22.872], [10.147, 2.207, 19.366], [1.384, 5.08, 17.479], [8.547, 6.145, 21.291], [1.568, 6.397, 19.174], [8.87, 5.104, 17.517], [4.316, 2.193, 17.881], [1.545, 0.899, 21.291], [0.052, 1.896, 13.61], [6.806, 9.994, 21.769], [1.992, 9.41, 14.37], [2.924, 0.497, 13.364], [10.016, 10.363, 12.328], [1.262, 2.984, 14.536], [6.96, 5.459, 15.267], [1.804, 7.415, 14.487], [6.964, 0.394, 14.255], [0.65, 6.295, 12.683], [10.208, 8.937, 17.299], [8.454, 2.654, 17.531], [3.384, 9.359, 15.789], [1.698, 10.248, 17.683], [4.755, 0.999, 15.448], [9.398, 5.937, 14.174], [8.794, 1.412, 15.421], [1.934, 6.182, 15.87], [1.741, 3.758, 12.705], [1.092, 4.876, 14.8], [5.12, 10.271, 17.569], [4.902, 4.607, 14.118]]}, "run_times": ["melt and quench of 2 cells with the learned potential PET-MAD, 64 runs (163 atoms): 2,571 to 5,003 s each on 4 vCPUs (AMD EPYC, Intel Xeon).", "r²SCAN relaxation, 128 runs (163 atoms): 130 to 856 s each on 16 vCPUs (AMD EPYC, Intel Xeon).", "HSE06 single point, 4 runs (163 atoms): 419 to 709 s each on 16 vCPUs (AMD EPYC, Intel Xeon)."]}